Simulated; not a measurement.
{"series": "The ions of Hf(OtBu)ₙ, in the gas", "what_changes": "the number of OtBu ligands, n", "about": "These values are gathered from the members' own records, and the series may have further members that aren't given here. A pair of members is compared in the methods that have both. The methods disagree on it if two put it in opposite orders, each by more than any stated margin, and it's otherwise too close to tell if one is within that margin. Signs are counted likewise. A percentage is null where the mean size is within the margin. Agreement between methods doesn't show that they're right.", "quantities": [{"quantity": "the vertical ionisation energy, in eV", "methods_and_checks": ["Single points in PySCF, in a triple-zeta basis with diffuse functions (quadruple zeta for CCSD(T)), on ωB97X-D3(BJ) structures, with a shared spin–orbit shift and, unless the value is vertical, zero-point energy. A member may never have been made. The check that follows covers only the members that are marked as within it. On 24 measured vertical ionisation energies of transition metals' compounds (d⁰ and d¹⁰ halides and oxides, metallocenes and two carbonyls), ωB97M-V is off by a mean of 0.22 eV (2.3%), which passes the limit of 5% that was set beforehand, as do its trends."], "members": [{"member": "Hf(OtBu)2", "ωB97M-V": 6.43, "PBE0-D3(BJ)": 6.14, "r²SCAN-D4": 5.97, "B2GP-PLYP-D3(BJ)": 6.23}, {"member": "Hf(OtBu)3", "ωB97M-V": 5.91, "PBE0-D3(BJ)": 5.94, "r²SCAN-D4": 6.01, "B2GP-PLYP-D3(BJ)": 5.84}, {"member": "Hf(OtBu)4", "ωB97M-V": 9.24, "PBE0-D3(BJ)": 8.61, "r²SCAN-D4": 8.11, "B2GP-PLYP-D3(BJ)": 9.01}], "agreement": {"margin": 0.05, "all methods": {"on_each_member's_sign": {"agree": 3, "disagree": 0}, "on_each_pair's_order": {"agree": 2, "disagree": 0, "too_close_to_tell": 1}}, "PBE0-D3(BJ) against ωB97M-V": {"on_each_member's_sign": {"agree": 3, "disagree": 0}, "on_each_pair's_order": {"agree": 3, "disagree": 0}, "mean_difference": -0.297, "mean_absolute_difference_as_percent_of_the_mean_size": 4.4, "mean_absolute_difference_in_changes_between_members_as_percent_of_their_mean_size": 19.8}, "r²SCAN-D4 against ωB97M-V": {"on_each_member's_sign": {"agree": 3, "disagree": 0}, "on_each_pair's_order": {"agree": 2, "disagree": 0, "too_close_to_tell": 1}, "mean_difference": -0.497, "mean_absolute_difference_as_percent_of_the_mean_size": 7.8, "mean_absolute_difference_in_changes_between_members_as_percent_of_their_mean_size": 36.9}, "B2GP-PLYP-D3(BJ) against ωB97M-V": {"on_each_member's_sign": {"agree": 3, "disagree": 0}, "on_each_pair's_order": {"agree": 3, "disagree": 0}, "mean_difference": -0.167, "mean_absolute_difference_as_percent_of_the_mean_size": 2.3, "mean_absolute_difference_in_changes_between_members_as_percent_of_their_mean_size": 4.8}}}, {"quantity": "the adiabatic ionisation energy, in eV", "methods_and_checks": ["Single points in PySCF, in a triple-zeta basis with diffuse functions (quadruple zeta for CCSD(T)), on ωB97X-D3(BJ) structures, with a shared spin–orbit shift and, unless the value is vertical, zero-point energy. A member may never have been made. Each ion has the lowest form that any start reached. Other isomers weren't searched for, and may lie lower. The check that follows covers only the members that are marked as within it. On 23 measured adiabatic ionisation energies of transition metals' compounds (small oxides, carbonyls, Cp compounds and three monofluorides), ωB97M-V is off by a mean of 0.22 eV (2.9%), which passes the limit of 5% that was set beforehand, as do its trends."], "members": [{"member": "Hf(OtBu)2", "ωB97M-V": 6.04, "PBE0-D3(BJ)": 5.71, "r²SCAN-D4": 5.48, "B2GP-PLYP-D3(BJ)": 5.86}, {"member": "Hf(OtBu)3", "ωB97M-V": 5.59, "PBE0-D3(BJ)": 5.58, "r²SCAN-D4": 5.62, "B2GP-PLYP-D3(BJ)": 5.54}, {"member": "Hf(OtBu)4", "ωB97M-V": 8.55, "PBE0-D3(BJ)": 8.34, "r²SCAN-D4": 8.17, "B2GP-PLYP-D3(BJ)": 8.59}], "agreement": {"margin": 0.05, "all methods": {"on_each_member's_sign": {"agree": 3, "disagree": 0}, "on_each_pair's_order": {"agree": 2, "disagree": 1}}, "PBE0-D3(BJ) against ωB97M-V": {"on_each_member's_sign": {"agree": 3, "disagree": 0}, "on_each_pair's_order": {"agree": 3, "disagree": 0}, "mean_difference": -0.183, "mean_absolute_difference_as_percent_of_the_mean_size": 2.7, "mean_absolute_difference_in_changes_between_members_as_percent_of_their_mean_size": 10.8}, "r²SCAN-D4 against ωB97M-V": {"on_each_member's_sign": {"agree": 3, "disagree": 0}, "on_each_pair's_order": {"agree": 2, "disagree": 1}, "mean_difference": -0.303, "mean_absolute_difference_as_percent_of_the_mean_size": 4.8, "mean_absolute_difference_in_changes_between_members_as_percent_of_their_mean_size": 19.9}, "B2GP-PLYP-D3(BJ) against ωB97M-V": {"on_each_member's_sign": {"agree": 3, "disagree": 0}, "on_each_pair's_order": {"agree": 3, "disagree": 0}, "mean_difference": -0.0633, "mean_absolute_difference_as_percent_of_the_mean_size": 1.3, "mean_absolute_difference_in_changes_between_members_as_percent_of_their_mean_size": 7.4}}}, {"quantity": "the adiabatic electron affinity, in eV", "methods_and_checks": ["Single points in PySCF, in a triple-zeta basis with diffuse functions (quadruple zeta for CCSD(T)), on ωB97X-D3(BJ) structures, with a shared spin–orbit shift and, unless the value is vertical, zero-point energy. A member may never have been made. Each ion has the lowest form that any start reached. Other isomers weren't searched for, and may lie lower. The check that follows covers only the members that are marked as within it. On 36 measured adiabatic electron affinities of transition metals' compounds (mostly oxides and carbonyls, with only two halides), ωB97M-V is off by a mean of 0.20 eV (9.8%), which passes the limit of 12% that was set beforehand, as do its trends."], "members": [{"member": "Hf(OtBu)2", "ωB97M-V": 0.15, "PBE0-D3(BJ)": 0.25, "r²SCAN-D4": 0.48, "B2GP-PLYP-D3(BJ)": 0.12}, {"member": "Hf(OtBu)3", "ωB97M-V": 0.38, "PBE0-D3(BJ)": 0.3, "r²SCAN-D4": 0.27, "B2GP-PLYP-D3(BJ)": 0.39}, {"member": "Hf(OtBu)4", "note": "In ωB97M-V the anion lies above the neutral and a free electron, so it's at best metastable.", "ωB97M-V": -0.6, "PBE0-D3(BJ)": -0.65, "r²SCAN-D4": -0.52, "B2GP-PLYP-D3(BJ)": -0.7}], "agreement": {"margin": 0.05, "all methods": {"on_each_member's_sign": {"agree": 3, "disagree": 0}, "on_each_pair's_order": {"agree": 2, "disagree": 1}}, "PBE0-D3(BJ) against ωB97M-V": {"on_each_member's_sign": {"agree": 3, "disagree": 0}, "on_each_pair's_order": {"agree": 2, "disagree": 0, "too_close_to_tell": 1}, "mean_difference": -0.01, "mean_absolute_difference_as_percent_of_the_mean_size": 20.4, "mean_absolute_difference_in_changes_between_members_as_percent_of_their_mean_size": 18.4}, "r²SCAN-D4 against ωB97M-V": {"on_each_member's_sign": {"agree": 3, "disagree": 0}, "on_each_pair's_order": {"agree": 2, "disagree": 1}, "mean_difference": 0.1, "mean_absolute_difference_as_percent_of_the_mean_size": 46.0, "mean_absolute_difference_in_changes_between_members_as_percent_of_their_mean_size": 44.9}, "B2GP-PLYP-D3(BJ) against ωB97M-V": {"on_each_member's_sign": {"agree": 3, "disagree": 0}, "on_each_pair's_order": {"agree": 3, "disagree": 0}, "mean_difference": -0.04, "mean_absolute_difference_as_percent_of_the_mean_size": 12.4, "mean_absolute_difference_in_changes_between_members_as_percent_of_their_mean_size": 11.2}}}, {"quantity": "the peak of the total cross section for ionisation by electrons, in Å²", "methods_and_checks": ["The binary-encounter-Bethe (BEB) model, on PySCF's Hartree–Fock orbitals with its threshold moved to DFT's ionisation energy, or on G₀W₀'s levels from ωB97X-D3(BJ). Both have core potentials beyond Ne. On 1 measured peak cross section of a transition metal's compound, BEB on Hartree–Fock's levels is off by 0.30 Å² (2.0%), but that is too few to judge."], "members": [{"member": "Hf(OtBu)2", "BEB on Hartree–Fock's levels": 28.4, "BEB on G₀W₀'s levels": 32.6}, {"member": "Hf(OtBu)3", "BEB on Hartree–Fock's levels": 39.6, "BEB on G₀W₀'s levels": 45.9}, {"member": "Hf(OtBu)4", "BEB on Hartree–Fock's levels": 51.3}], "agreement": {"BEB on G₀W₀'s levels against BEB on Hartree–Fock's levels": {"on_each_member's_sign": {"agree": 2, "disagree": 0}, "on_each_pair's_order": {"agree": 1, "disagree": 0}, "mean_difference": 5.25, "mean_absolute_difference_as_percent_of_the_mean_size": 15.4, "mean_absolute_difference_in_changes_between_members_as_percent_of_their_mean_size": 18.7}}}, {"quantity": "the mean static electronic polarisability, in Å³", "methods_and_checks": ["ωB97M-V without its VV10 term, in PySCF, with all electrons in x2c-TZVPPall and diffuse functions. The polarisability is the electronic part alone, from the dipole in small static fields. The check that follows covers only the members that are marked as within it. On 16 measured polarisabilities (of hydrides, halides, three metallocenes and OsO4), ωB97M-V is off by a mean of 0.31 Å³ (3.6%), which passes the limit of 6% that was set beforehand, as do its trends."], "members": [{"member": "Hf(OtBu)2", "ωB97M-V": 27.1}, {"member": "Hf(OtBu)3", "ωB97M-V": 32.0}, {"member": "Hf(OtBu)4", "ωB97M-V": 38.0}]}]}